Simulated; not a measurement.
{"formula": "GeV4Te8", "space_group": "F-43m", "property": "magnetic ground state among collinear orders", "method": {"name": "r²SCAN+rVV10", "program": "dft", "known_error": "On metals of V to Ni other than oxides and halides in our tests, it told rightly whether a magnet has a net moment or is an antiferromagnet in 82 of 96, made strong magnets' net moments 14% too large on average, and gave moments to 13 of 22 that have no magnetic order. Its competing phases and elements may have used any of our builds. Put on one zero, their energies agreed within 0.13 meV per atom in nine of ten, but about one magnetic run in fifty ended in another state."}, "notes": ["The moments are spins alone, and a site's is that within a sphere whose radius is about 0.4 of its atom's shortest bond.", "A label such as Te1 counts that element's sites, in the structure's order.", "The values with spin–orbit coupling rest on a further run, with no atom moved and the spins started along c. All the others leave it out.", "The polarisation is averaged over about 0.1 eV.", "Moments that are too large can reverse the polarisation's sign, as they do in iron.", "In our tests, without rVV10, r²SCAN made most magnetic metals' net moments too large, a few by over half. A weak moment can be several times too large, and even a large one may not be real."], "caution": "Some of these results are doubtful; see the notes after them.", "structure": {"cell": {"a": 11.119}, "sites": [["Ge", "4a", 0, 0, 0], ["V", "16e", 0.3918, 0.3918, 0.3918], ["Te", "16e", 0.1387, 0.1387, 0.1387], ["Te", "16e", 0.6301, 0.6301, 0.6301]], "relaxed_in": "r²SCAN+rVV10", "starting_structure": "a calculated one, made by putting other elements into a structure from the Materials Project or the Crystallography Open Database and relaxing it with the learned potential PET-OMat"}, "values": {"magnetic_order": "ferromagnetic", "kind_of_order_is_decided_in_this_method": false, "net_moment_μB_per_formula_unit": 7.46, "magnetisation_T": 0.25, "site_moments_μB": {"Ge": 0.04, "V": 1.96, "Te1": -0.11, "Te2": -0.16}, "spin_polarisation_at_fermi_level_percent": 92, "with_spin_orbit": {"sizes_of_spin_moments_μB": {"V": 1.98, "Te": 0.13}, "net_spin_moment_μB_per_formula_unit": 7.61}, "without_it_on_the_same_k_points": {"sizes_of_spin_moments_μB": {"V": 1.97, "Te": 0.13}, "net_spin_moment_μB_per_formula_unit": 7.53}, "list_of_orders": [{"order": "parallel spins", "energy_meV_per_magnetic_atom": 0}, {"order": "spins opposed in none of the V–V pairs at 3.40 Å, half at 4.46 Å and half at 6.83 Å", "energy_meV_per_magnetic_atom": 15.8}, {"order": "spins opposed in none of the V–V pairs at 3.40 Å, 2/3 at 4.46 Å and 2/3 at 6.83 Å", "energy_meV_per_magnetic_atom": 27}, {"order": "spins opposed in 2/3 of the V–V pairs at 3.40 Å, none at 4.46 Å and 2/3 at 6.83 Å", "energy_meV_per_magnetic_atom": 68}]}, "ground_state": {"method": "r²SCAN+rVV10", "program": "dft", "energy_above_hull_meV_per_atom": 56}, "notes_on_the_results": {"notes": ["By their coarse meshes of k-points, the list's energies can be several meV off.", "The search of magnetic orders also led to another form, with space group I-4m2 and 26.49 Å³ per atom, which is 5 meV per atom lower, and which the energy above the hull doesn't count. That form is ferromagnetic, with moments of up to 1.96 μB within atomic spheres.", "The magnetic order is undecided, since the lowest states are too close to rank with confidence. One of them has opposed spins and no net moment, and the values are for another.", "This is the lowest state, but for one that is told of below, found from 15 collinear starts. The list's distances and energies, per V, are from rougher runs with fewer k-points, on the structure relaxed from parallel spins. With the two compared states relaxed and with the full k-points, the best other state (spins opposed in none of the pairs at 3.40 Å, 2/3 at 4.46 Å and 2/3 at 6.83 Å) lies 3.4 meV per V higher. The list leaves out further states, from +87 up.", "The best other state, which lay at +27 meV per V in the rougher runs, has relaxed into a structure that differs from the ground state's by a strain of up to 1.7% and shifts of up to 0.11 Å. A start with parallel spins that is relaxed from there ends in another form, 5 meV per atom below the one whose results are given here. So the difference between the orders holds a change of structure, and isn't only a coupling of the spins."]}}